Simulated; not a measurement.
{"material": "amorphous Ba₀.₇Ta₀.₃O₁.₄₅ on Si₃Ge", "family": "amorphous insulators on silicon, germanium and other cubic channels", "design": {"channel": "Si3Ge", "host": "Ba", "guest": "Ta", "share": 0.3, "nitrogen": 0}, "what": "one periodic stack of amorphous Ba₀.₇Ta₀.₃O₁.₄₅ and Si₃Ge(001), with two interfaces", "formula": "Ba28Ta12Ge24O74Si64", "method": "A stack is periodic, with two abrupt interfaces on Si₃Ge(001), and has no native oxide, interlayer, hydrogen or fixed charge. The insulator has just enough extra anions to take the electrons of the faces' cut bonds. The channel is an unstrained, ordered cell of eight atoms, and not a random alloy. The insulator was melted and quenched between the faces by the learned potential PET-MAD, with every mass set to 25 u, under restraints that keep the channel whole, its back bonds free of anions, the anions apart and the film unpolarised. Then r²SCAN relaxed it for up to about eight steps at one k-point, with the channel's inner planes held, and lined up the two sides by the potentials at their atoms. The insulator's edges are medians over 6 cells of the glass alone, which PET-MAD quenched and r²SCAN relaxed. They are from PBE0 with 1/ε∞ of exact exchange, in one snapshot of PET-MAD's zero-point and 300 K vibrations. The channel's edges are HSE06's at r²SCAN's lattice, with the valence edge raised as spin–orbit coupling raises r²SCAN's. The code is our DFT code, but for the channel's lattice and spin–orbit shift and the glass's ε∞, which are VASP's.", "check_against_measurements": {"summary": "This method failed its check, against internal photoemission from one group on 12 channels and photoemission from seven groups on silicon. Between channels, a change in the insulator's conduction edge over the channel's valence edge was 0.68 eV off (root mean square), where 0.5 was allowed and predicting no change gives 0.70. A change of insulator was 0.69 eV off for electrons, against 0.64, and 0.87 for holes, against 0.92. Without silica, both were about twice as far off as predicting no change. Against internal photoemission, the conduction edges of insulators other than silica lay 0.5 eV too low on silicon, on average, and 0.5 eV too high on germanium. Barriers for holes were 0.7 eV too high on average, and Al₂O₃'s and HfO₂'s on silicon 0.9 to 2.3 eV too high. Nine of the alloy channels weren't compared, SiGe among them. The channel's gap, which the barrier for electrons subtracts, is unchecked, as are the density, the permittivity and the bonds.", "properties": {}}, "caveats": ["The potential feels no long-range field, and it sets where the ions near the interface end up, and so the interface's dipole. Melting eight pairs again in r²SCAN moved their mean barriers by up to 0.7 eV, and the standard errors leave that out.", "A stack has a gap if r²SCAN gives it over 0.3 eV at its one k-point. The others are averaged in, and the mean is unsound if they are the majority.", "By our own rule, a cell is partly crystallised if its cations' strongest Bragg peak is over half a perfect crystal's. Glassy ones have 0.15 to 0.4 of it, and some lie between.", "The hybrid's gaps of these glasses can miss those of real films by about 2 eV either way. Silica's is 9.9 eV against a measured 8.9 (Afanas'ev and Stesmans, 2000)."], "this_stack": {"electron_barrier_ev": 1.634, "hole_barrier_ev": 2.561, "r2scan_gap_at_one_k_point_ev": 1.056}, "mean_of_all_stacks": {"electron_barrier_ev": 1.766, "hole_barrier_ev": 2.428, "percent_with_a_gap": 80.0}, "partly_crystallised": false, "strongest_bragg_peak_of_the_cations": 0.223, "mean_atom_of_the_channel_faces": {"bonds_to_insulator_anions": 2.0, "bonds_to_insulator_cations": 0.0, "bonds_along_the_face": 0.0, "share_with_under_four_bonds": 0.0}, "largest_force_left_ev_angstrom": 0.065, "quench_ps": 13.8, "structure_from_learned_potential": {"lattice_angstrom": [[10.99, 0.0, 0.0], [0.0, 10.99, 0.0], [0.0, 0.0, 34.672]], "sites_fractional": [["Si", 0.027, 0.0132, 0.3925], ["Si", 0.2287, 0.2265, 0.3996], ["Si", 0.0203, 0.5195, 0.3997], ["Si", 0.2143, 0.7382, 0.4009], ["Si", 0.5176, 0.0168, 0.3958], ["Si", 0.7363, 0.2234, 0.3996], ["Si", 0.5155, 0.5195, 0.4031], ["Si", 0.7276, 0.7217, 0.4007], ["Ge", 0.1229, 0.3722, 0.36], ["Si", 0.3759, 0.1289, 0.3586], ["Ge", 0.1252, 0.8686, 0.3541], ["Si", 0.3748, 0.6321, 0.3634], ["Ge", 0.6224, 0.3738, 0.362], ["Si", 0.8779, 0.1254, 0.3578], ["Ge", 0.6233, 0.8661, 0.3594], ["Si", 0.8759, 0.6247, 0.3601], ["Si", 0.9992, 0.251, 0.3177], ["Ge", 0.2548, 0.0016, 0.3168], ["Si", 0.9935, 0.746, 0.3168], ["Ge", 0.2533, 0.5023, 0.3199], ["Si", 0.4997, 0.2524, 0.3184], ["Ge", 0.7508, 0.9971, 0.3182], ["Si", 0.4949, 0.7474, 0.3186], ["Ge", 0.7509, 0.4979, 0.3191], ["Si", 0.1236, 0.1264, 0.2774], ["Si", 0.3764, 0.3736, 0.2774], ["Si", 0.1236, 0.6264, 0.2774], ["Si", 0.3764, 0.8736, 0.2774], ["Si", 0.6236, 0.1264, 0.2774], ["Si", 0.8764, 0.3736, 0.2774], ["Si", 0.6236, 0.6264, 0.2774], ["Si", 0.8764, 0.8736, 0.2774], ["Si", 0.9986, 0.0014, 0.2386], ["Si", 0.2514, 0.2486, 0.2386], ["Si", 0.9986, 0.5014, 0.2386], ["Si", 0.2514, 0.7486, 0.2386], ["Si", 0.4986, 0.0014, 0.2386], ["Si", 0.7514, 0.2486, 0.2386], ["Si", 0.4986, 0.5014, 0.2386], ["Si", 0.7514, 0.7486, 0.2386], ["Ge", 0.1236, 0.3736, 0.199], ["Si", 0.3764, 0.1264, 0.199], ["Ge", 0.1236, 0.8736, 0.199], ["Si", 0.3764, 0.6264, 0.199], ["Ge", 0.6236, 0.3736, 0.199], ["Si", 0.8764, 0.1264, 0.199], ["Ge", 0.6236, 0.8736, 0.199], ["Si", 0.8764, 0.6264, 0.199], ["Si", 0.9986, 0.2486, 0.1585], ["Ge", 0.2514, 0.0014, 0.1585], ["Si", 0.9986, 0.7486, 0.1585], ["Ge", 0.2514, 0.5014, 0.1585], ["Si", 0.4986, 0.2486, 0.1585], ["Ge", 0.7514, 0.0014, 0.1585], ["Si", 0.4986, 0.7486, 0.1585], ["Ge", 0.7514, 0.5014, 0.1585], ["Si", 0.1236, 0.1264, 0.1189], ["Si", 0.3764, 0.3736, 0.1189], ["Si", 0.1236, 0.6264, 0.1189], ["Si", 0.3764, 0.8736, 0.1189], ["Si", 0.6236, 0.1264, 0.1189], ["Si", 0.8764, 0.3736, 0.1189], ["Si", 0.6236, 0.6264, 0.1189], ["Si", 0.8764, 0.8736, 0.1189], ["Si", 0.9983, 0.0047, 0.0811], ["Si", 0.2521, 0.2461, 0.0773], ["Si", 0.9991, 0.4977, 0.0774], ["Si", 0.2528, 0.7462, 0.0819], ["Si", 0.4999, 0.0016, 0.0777], ["Si", 0.7537, 0.2478, 0.0776], ["Si", 0.5062, 0.4924, 0.0816], ["Si", 0.7506, 0.7493, 0.0802], ["Ge", 0.1232, 0.3677, 0.0352], ["Si", 0.3769, 0.1217, 0.035], ["Ge", 0.1235, 0.8713, 0.0454], ["Si", 0.3812, 0.6199, 0.0463], ["Ge", 0.6215, 0.3691, 0.0375], ["Si", 0.8871, 0.1281, 0.0378], ["Ge", 0.6268, 0.8719, 0.0388], ["Si", 0.8719, 0.6269, 0.0397], ["Si", 0.0302, 0.219, 0.993], ["Ge", 0.2318, 0.9853, 0.9964], ["Si", 0.9952, 0.7622, 0.0052], ["Ge", 0.279, 0.4924, 0.0001], ["Si", 0.4798, 0.2672, 0.9954], ["Ge", 0.7833, 0.9762, 0.9988], ["Si", 0.4996, 0.732, 0.0049], ["Ge", 0.7192, 0.53, 0.9972], ["Ta", 0.3468, 0.1964, 0.8553], ["Ta", 0.0845, 0.4257, 0.7687], ["O", 0.7762, 0.2422, 0.4441], ["O", 0.5434, 0.305, 0.6721], ["Ba", 0.8797, 0.706, 0.918], ["O", 0.4637, 0.4672, 0.4429], ["O", 0.9077, 0.5745, 0.6422], ["O", 0.5509, 0.9659, 0.7687], ["Ba", 0.0884, 0.0705, 0.9037], ["Ba", 0.2306, 0.1645, 0.5517], ["Ba", 0.0422, 0.7292, 0.6879], ["O", 0.401, 0.307, 0.528], ["Ta", 0.6419, 0.1687, 0.6672], ["Ba", 0.4946, 0.5117, 0.9109], ["Ba", 0.4889, 0.2376, 0.4663], ["O", 0.3763, 0.7396, 0.9016], ["O", 0.4763, 0.9849, 0.4388], ["O", 0.4211, 0.7983, 0.6153], ["Ta", 0.3085, 0.6818, 0.5976], ["O", 0.7183, 0.3937, 0.8633], ["O", 0.2204, 0.8128, 0.4418], ["O", 0.4022, 0.7962, 0.9772], ["O", 0.2319, 0.3641, 0.75], ["O", 0.7414, 0.0258, 0.9536], ["Ba", 0.2929, 0.3235, 0.6768], ["O", 0.4506, 0.0665, 0.867], ["O", 0.9563, 0.8853, 0.8719], ["O", 0.2675, 0.2114, 0.9031], ["O", 0.1312, 0.6886, 0.8971], ["O", 0.3576, 0.1129, 0.7226], ["O", 0.1522, 0.7408, 0.6078], ["O", 0.2844, 0.777, 0.6982], ["Ba", 0.4993, 0.3535, 0.5939], ["O", 0.6392, 0.5666, 0.6266], ["O", 0.0796, 0.0496, 0.6856], ["O", 0.9938, 0.0167, 0.5052], ["O", 0.6313, 0.1147, 0.4045], ["O", 0.0788, 0.7025, 0.9723], ["O", 0.9709, 0.4696, 0.4405], ["Ba", 0.5233, 0.7069, 0.6838], ["O", 0.8401, 0.636, 0.847], ["Ta", 0.9844, 0.1499, 0.6555], ["Ba", 0.4139, 0.4699, 0.7882], ["Ba", 0.9939, 0.8805, 0.5721], ["O", 0.3186, 0.5303, 0.6222], ["O", 0.3701, 0.3745, 0.8568], ["O", 0.3895, 0.3803, 0.9834], ["Ta", 0.244, 0.7341, 0.934], ["O", 0.1237, 0.1192, 0.408], ["O", 0.2602, 0.2732, 0.4425], ["Ta", 0.0938, 0.9002, 0.4796], ["Ta", 0.7866, 0.6238, 0.6085], ["O", 0.7152, 0.4687, 0.7831], ["O", 0.2209, 0.6091, 0.7774], ["Ba", 0.3187, 0.9884, 0.6584], ["O", 0.1227, 0.1053, 0.9842], ["O", 0.0274, 0.7659, 0.5033], ["O", 0.2048, 0.141, 0.8324], ["Ba", 0.0548, 0.4501, 0.5922], ["Ta", 0.4945, 0.1163, 0.7548], ["Ba", 0.4862, 0.8366, 0.8298], ["Ba", 0.8596, 0.6059, 0.4878], ["O", 0.4432, 0.6908, 0.755], ["O", 0.9934, 0.0861, 0.6068], ["O", 0.2277, 0.9461, 0.5095], ["O", 0.6833, 0.8911, 0.8752], ["O", 0.3256, 0.1875, 0.6175], ["O", 0.8209, 0.1555, 0.6769], ["O", 0.2201, 0.9113, 0.9484], ["Ba", 0.7886, 0.2377, 0.7991], ["O", 0.8448, 0.1269, 0.8693], ["O", 0.2775, 0.5648, 0.9527], ["O", 0.0053, 0.5395, 0.7368], ["O", 0.7756, 0.7703, 0.4417], ["O", 0.1271, 0.6201, 0.4111], ["O", 0.7487, 0.7201, 0.7051], ["Ba", 0.7517, 0.9866, 0.4678], ["O", 0.5428, 0.2136, 0.9579], ["O", 0.8397, 0.5506, 0.5629], ["O", 0.7924, 0.7929, 0.6006], ["O", 0.5646, 0.6011, 0.8437], ["Ba", 0.7617, 0.2597, 0.9275], ["O", 0.639, 0.1817, 0.7338], ["Ba", 0.1501, 0.0607, 0.7644], ["O", 0.8225, 0.9787, 0.8009], ["Ba", 0.007, 0.2513, 0.47], ["O", 0.6504, 0.1687, 0.6142], ["O", 0.9925, 0.9458, 0.4328], ["O", 0.4521, 0.2071, 0.7982], ["Ba", 0.0474, 0.7139, 0.8178], ["O", 0.9838, 0.2891, 0.765], ["Ba", 0.7922, 0.5, 0.7102], ["Ta", 0.2784, 0.754, 0.7533], ["O", 0.0983, 0.8168, 0.7513], ["O", 0.5941, 0.6376, 0.9828], ["Ba", 0.4271, 0.8305, 0.4907], ["O", 0.329, 0.655, 0.5453], ["O", 0.5718, 0.0155, 0.6745], ["O", 0.0543, 0.3019, 0.653], ["O", 0.0748, 0.4624, 0.8217], ["Ba", 0.7561, 0.9254, 0.731], ["Ba", 0.5169, 0.9797, 0.9309], ["Ba", 0.1556, 0.4238, 0.8898], ["O", 0.605, 0.943, 0.52], ["Ba", 0.6106, 0.9444, 0.589], ["O", 0.8948, 0.8555, 0.9851], ["Ba", 0.2733, 0.4731, 0.494], ["Ta", 0.8191, 0.9665, 0.8544], ["O", 0.2985, 0.8801, 0.789], ["Ta", 0.7148, 0.5312, 0.833], ["O", 0.9876, 0.267, 0.9516], ["O", 0.7598, 0.4972, 0.9496], ["O", 0.6264, 0.6169, 0.4134], ["O", 0.1022, 0.3528, 0.5291]]}, "structure_after_r2scan": {"lattice_angstrom": [[10.99, 0.0, 0.0], [0.0, 10.99, 0.0], [0.0, 0.0, 34.672]], "sites_fractional": [["Si", 0.0266, 0.0162, 0.3917], ["Si", 0.2283, 0.2305, 0.3969], ["Si", 0.0208, 0.5204, 0.3975], ["Si", 0.2144, 0.7396, 0.3997], ["Si", 0.5184, 0.0184, 0.3954], ["Si", 0.7355, 0.2255, 0.3986], ["Si", 0.5156, 0.5221, 0.4016], ["Si", 0.7276, 0.7248, 0.3987], ["Ge", 0.1225, 0.3742, 0.3578], ["Si", 0.3772, 0.1295, 0.3582], ["Ge", 0.1232, 0.87, 0.3538], ["Si", 0.3752, 0.6349, 0.363], ["Ge", 0.6219, 0.3749, 0.3614], ["Si", 0.8773, 0.1272, 0.3575], ["Ge", 0.6214, 0.868, 0.3584], ["Si", 0.8758, 0.6268, 0.3593], ["Si", 0.9989, 0.2505, 0.3168], ["Ge", 0.2549, 0.0021, 0.3166], ["Si", 0.9938, 0.7464, 0.3161], ["Ge", 0.2549, 0.5049, 0.3191], ["Si", 0.5003, 0.2522, 0.3178], ["Ge", 0.7509, 0.9984, 0.3177], ["Si", 0.495, 0.7476, 0.3178], ["Ge", 0.7512, 0.499, 0.3185], ["Si", 0.1236, 0.1264, 0.2774], ["Si", 0.3764, 0.3736, 0.2774], ["Si", 0.1236, 0.6264, 0.2774], ["Si", 0.3764, 0.8736, 0.2774], ["Si", 0.6236, 0.1264, 0.2774], ["Si", 0.8764, 0.3736, 0.2774], ["Si", 0.6236, 0.6264, 0.2774], ["Si", 0.8764, 0.8736, 0.2774], ["Si", 0.9986, 0.0014, 0.2386], ["Si", 0.2514, 0.2486, 0.2386], ["Si", 0.9986, 0.5014, 0.2386], ["Si", 0.2514, 0.7486, 0.2386], ["Si", 0.4986, 0.0014, 0.2386], ["Si", 0.7514, 0.2486, 0.2386], ["Si", 0.4986, 0.5014, 0.2386], ["Si", 0.7514, 0.7486, 0.2386], ["Ge", 0.1236, 0.3736, 0.199], ["Si", 0.3764, 0.1264, 0.199], ["Ge", 0.1236, 0.8736, 0.199], ["Si", 0.3764, 0.6264, 0.199], ["Ge", 0.6236, 0.3736, 0.199], ["Si", 0.8764, 0.1264, 0.199], ["Ge", 0.6236, 0.8736, 0.199], ["Si", 0.8764, 0.6264, 0.199], ["Si", 0.9986, 0.2486, 0.1585], ["Ge", 0.2514, 0.0014, 0.1585], ["Si", 0.9986, 0.7486, 0.1585], ["Ge", 0.2514, 0.5014, 0.1585], ["Si", 0.4986, 0.2486, 0.1585], ["Ge", 0.7514, 0.0014, 0.1585], ["Si", 0.4986, 0.7486, 0.1585], ["Ge", 0.7514, 0.5014, 0.1585], ["Si", 0.1236, 0.1264, 0.1189], ["Si", 0.3764, 0.3736, 0.1189], ["Si", 0.1236, 0.6264, 0.1189], ["Si", 0.3764, 0.8736, 0.1189], ["Si", 0.6236, 0.1264, 0.1189], ["Si", 0.8764, 0.3736, 0.1189], ["Si", 0.6236, 0.6264, 0.1189], ["Si", 0.8764, 0.8736, 0.1189], ["Si", 0.9978, 0.0061, 0.081], ["Si", 0.2501, 0.2481, 0.077], ["Si", 0.9979, 0.4987, 0.0774], ["Si", 0.2516, 0.7477, 0.0821], ["Si", 0.4991, 0.0027, 0.0775], ["Si", 0.7524, 0.2491, 0.0777], ["Si", 0.5046, 0.4939, 0.0815], ["Si", 0.749, 0.7506, 0.08], ["Ge", 0.1221, 0.3726, 0.0343], ["Si", 0.3758, 0.1246, 0.0347], ["Ge", 0.1227, 0.8726, 0.0453], ["Si", 0.3807, 0.6234, 0.0463], ["Ge", 0.6209, 0.3712, 0.0372], ["Si", 0.8847, 0.1298, 0.0378], ["Ge", 0.6251, 0.8736, 0.0382], ["Si", 0.8713, 0.6288, 0.0396], ["Si", 0.0261, 0.2235, 0.9933], ["Ge", 0.2261, 0.9927, 0.9974], ["Si", 0.9923, 0.7665, 0.0052], ["Ge", 0.28, 0.4959, 0.0006], ["Si", 0.4773, 0.2715, 0.9951], ["Ge", 0.7817, 0.9792, 0.9986], ["Si", 0.4989, 0.7323, 0.0043], ["Ge", 0.7197, 0.5323, 0.997], ["Ta", 0.338, 0.2029, 0.8585], ["Ta", 0.07, 0.4264, 0.7713], ["O", 0.7754, 0.2457, 0.4431], ["O", 0.5391, 0.3195, 0.6727], ["Ba", 0.8774, 0.707, 0.9194], ["O", 0.4632, 0.4711, 0.4416], ["O", 0.8802, 0.5685, 0.6425], ["O", 0.5287, 0.9758, 0.7708], ["Ba", 0.0769, 0.0704, 0.9053], ["Ba", 0.2138, 0.1707, 0.5529], ["Ba", 0.0315, 0.7084, 0.6883], ["O", 0.3866, 0.3075, 0.5264], ["Ta", 0.6352, 0.1804, 0.6678], ["Ba", 0.4921, 0.5175, 0.9136], ["Ba", 0.4789, 0.2404, 0.4649], ["O", 0.3662, 0.7448, 0.9001], ["O", 0.4804, 0.9865, 0.4389], ["O", 0.3973, 0.807, 0.6145], ["Ta", 0.2959, 0.6826, 0.596], ["O", 0.7064, 0.3993, 0.8647], ["O", 0.2194, 0.8125, 0.441], ["O", 0.4028, 0.7921, 0.975], ["O", 0.2156, 0.365, 0.7514], ["O", 0.7382, 0.0286, 0.9532], ["Ba", 0.27, 0.3176, 0.6774], ["O", 0.4464, 0.0756, 0.8684], ["O", 0.9445, 0.8882, 0.8718], ["O", 0.2567, 0.2118, 0.9057], ["O", 0.1256, 0.6942, 0.8976], ["O", 0.3479, 0.1247, 0.724], ["O", 0.1315, 0.7229, 0.6026], ["O", 0.2669, 0.7762, 0.6973], ["Ba", 0.4843, 0.3582, 0.5937], ["O", 0.6131, 0.5722, 0.6168], ["O", 0.0916, 0.1069, 0.6885], ["O", 0.9906, 0.0145, 0.5066], ["O", 0.6319, 0.1161, 0.4033], ["O", 0.0756, 0.7078, 0.9719], ["O", 0.9735, 0.4693, 0.4386], ["Ba", 0.4872, 0.6725, 0.6807], ["O", 0.8276, 0.6415, 0.8468], ["Ta", 0.9798, 0.1659, 0.6539], ["Ba", 0.3956, 0.4768, 0.7919], ["Ba", 0.9685, 0.8722, 0.5707], ["O", 0.3157, 0.5389, 0.6241], ["O", 0.3594, 0.3806, 0.8603], ["O", 0.3878, 0.385, 0.9821], ["Ta", 0.2398, 0.7388, 0.9348], ["O", 0.1252, 0.1221, 0.4051], ["O", 0.2565, 0.2796, 0.4399], ["Ta", 0.094, 0.9033, 0.4798], ["Ta", 0.7661, 0.6373, 0.6096], ["O", 0.7021, 0.4701, 0.7842], ["O", 0.199, 0.6107, 0.7748], ["Ba", 0.3097, 0.9934, 0.6608], ["O", 0.1171, 0.1087, 0.9834], ["O", 0.0305, 0.7654, 0.5025], ["O", 0.2009, 0.1455, 0.8334], ["Ba", 0.0385, 0.4784, 0.5872], ["Ta", 0.4841, 0.129, 0.7561], ["Ba", 0.4672, 0.8434, 0.8321], ["Ba", 0.8598, 0.6093, 0.4845], ["O", 0.4228, 0.692, 0.7545], ["O", 0.9954, 0.0669, 0.6116], ["O", 0.2306, 0.955, 0.5071], ["O", 0.6688, 0.8918, 0.8768], ["O", 0.3197, 0.188, 0.6179], ["O", 0.8157, 0.1784, 0.675], ["O", 0.2192, 0.9173, 0.9494], ["Ba", 0.7697, 0.2379, 0.8013], ["O", 0.8289, 0.1271, 0.8686], ["O", 0.2723, 0.5681, 0.9527], ["O", 0.9846, 0.529, 0.737], ["O", 0.7755, 0.7751, 0.4397], ["O", 0.1289, 0.6196, 0.4089], ["O", 0.7061, 0.7009, 0.7019], ["Ba", 0.7495, 0.9877, 0.4685], ["O", 0.5384, 0.2204, 0.9567], ["O", 0.8349, 0.5959, 0.5618], ["O", 0.7738, 0.8074, 0.6097], ["O", 0.5519, 0.6053, 0.8435], ["Ba", 0.7562, 0.2628, 0.9284], ["O", 0.631, 0.1867, 0.7342], ["Ba", 0.1357, 0.0735, 0.7659], ["O", 0.8012, 0.9709, 0.8014], ["Ba", 0.0042, 0.2513, 0.4676], ["O", 0.6409, 0.1792, 0.6145], ["O", 0.9944, 0.9545, 0.4333], ["O", 0.4479, 0.2224, 0.7994], ["Ba", 0.0366, 0.7206, 0.8194], ["O", 0.9738, 0.2859, 0.7703], ["Ba", 0.7706, 0.4861, 0.7106], ["Ta", 0.2593, 0.757, 0.753], ["O", 0.0799, 0.8188, 0.7485], ["O", 0.5937, 0.6378, 0.9822], ["Ba", 0.4264, 0.831, 0.4903], ["O", 0.3253, 0.651, 0.5446], ["O", 0.5639, 0.0272, 0.6742], ["O", 0.0421, 0.3156, 0.6413], ["O", 0.0673, 0.4685, 0.824], ["Ba", 0.7162, 0.9035, 0.7316], ["Ba", 0.5113, 0.9856, 0.9329], ["Ba", 0.1455, 0.4291, 0.8949], ["O", 0.6086, 0.9349, 0.5213], ["Ba", 0.5926, 0.9534, 0.5914], ["O", 0.8942, 0.8605, 0.984], ["Ba", 0.2634, 0.4773, 0.4905], ["Ta", 0.8037, 0.9652, 0.8549], ["O", 0.2755, 0.8781, 0.7906], ["Ta", 0.7025, 0.5353, 0.8337], ["O", 0.9842, 0.271, 0.9514], ["O", 0.7594, 0.5009, 0.9491], ["O", 0.6282, 0.6182, 0.4114], ["O", 0.0885, 0.3631, 0.5265]]}, "definitions": "The barrier for holes is the channel's valence edge less the insulator's, and that for electrons is the insulator's conduction edge less the channel's. By our own rule, the glass's valence edge passes over one filled level for every 20 anions, which in oxides usually puts it 0.2 to 0.7 eV under the highest, and with nitrogen can put it further. Its conduction edge passes over up to as many empty levels that are spread over fewer than ten atoms.", "run_times": ["r²SCAN and HSE06 on the channel's crystal in our DFT code (8 atoms): 120 s on 16 vCPUs (Intel Xeon).", "melt, quench and vibrations of the glass with PET-MAD, 6 runs (98 atoms): 1,213 to 2,174 s each on 4 vCPUs (AMD EPYC, Intel Xeon).", "r²SCAN relaxation of the glass in our DFT code, 6 runs (98 atoms): 298 to 1,382 s each on 16 vCPUs (Intel Xeon).", "levels of the glass in our DFT code, once with HSE06 and twice with dielectric-dependent PBE0, 6 runs (98 atoms): 363 to 659 s each on 16 vCPUs (AMD EPYC, Intel Xeon).", "melt and quench of the insulator on the channel with PET-MAD, 10 runs (202 atoms): 482 to 1,589 s each on 16 vCPUs (AMD EPYC, Intel Xeon).", "r²SCAN relaxation of the stack in our DFT code, 10 runs (202 atoms): 162 to 813 s each on 16 vCPUs (AMD EPYC, Intel Xeon)."]}